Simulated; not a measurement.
{"formula": "Sc2SeS2", "space_group": "Immm", "property": "band gap under pressure", "method": {"name": "r²SCAN, from cells of slightly less and more volume with the shape and atoms relaxed, at 0 K", "program": "dft", "known_error": "In our tests of r²SCAN on nine mostly stiff crystals without moments, the gap's dE/d ln V was on average 1.0 eV from the measured one and its dE/dP 7 meV per GPa, though a soft crystal's error per GPa can be many times that."}, "notes": ["The remaining notes are on the crystal's structure and ground state.", "The gap in r²SCAN is typically 20 to 30% too narrow, by our tests."], "values": {"gap_slope_with_pressure_meV_per_GPa": -56.7, "gap_slope_with_log_volume_eV": 3.29, "least_direct_gap_slope_with_log_volume_eV": 1.6, "hydrostatic_bulk_modulus_GPa": 58.0}, "structure": {"cell": {"a": 3.765, "b": 5.112, "c": 11.86}, "sites": [["Sc", "4i", 0, 0, 0.1631], ["Se", "2b", 0, 0.5, 0.5], ["S", "4j", 0.5, 0, 0.3098]], "relaxed_in": "r²SCAN", "starting_structure": "a calculated one, made by putting other elements into a structure from the Materials Project or the Crystallography Open Database and relaxing it with the learned potential PET-OMat"}, "ground_state": {"method": "r²SCAN", "program": "dft", "energy_above_hull_meV_per_atom": 13, "band_gap_eV": 1.57, "magnetic_order": "none"}, "notes_on_the_results": {"notes": ["With 2% less and more volume (steps of 0.02 in ln V), and the shape and atoms relaxed, the pressure changes by +1.20 and −1.12 GPa, which is a bulk modulus of 58.0 GPa. Each 1% of volume changes a by 0.27%, b by 0.19% and c by 0.54%.", "The r²SCAN gap changes by −68 meV when squeezed and by +63 meV when stretched, so dE/d ln V is 3.29 eV and dE/dP is −56.7 meV per GPa.", "The least direct gap changes by −32 meV when squeezed and by +32 meV when stretched, so its dE/d ln V is 1.60 eV and its dE/dP is −27.5 meV per GPa."]}, "run_times": {"this_property": ["r²SCAN relaxation in a fixed cell, 6 runs (5 atoms, 320 k-points): from 11 s (2 steps) to 19 s (4 steps) on 4 vCPUs (AMD EPYC), summing to 83 s.", "r²SCAN single point with band energies, 3 runs (5 atoms, 72 k-points, bands at 60 k-points): 5 to 6 s each on 4 vCPUs (AMD EPYC), summing to 17 s.", "Together these used 6.7 vCPU-minutes."]}}